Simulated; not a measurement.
{"formula": "SrGa2S4", "space_group": "Fddd", "property": "relaxed structure and ground state", "method": {"name": "BEEF-vdW", "program": "VASP 6.6.1", "in_general": "The crystal is relaxed with density functional theory in VASP, a plane-wave PAW code, using BEEF-vdW, a nonlocal van der Waals functional that was trained on molecules, solids and surfaces, with spin. DFT starts from a learned potential's guess (PET-MAD or PET-OMat) where that lies near the starting structure, and from the starting structure too where the guess goes far. A few collinear magnetic orders are tried wherever a moment survives, and the relaxation keeps the starting symmetry unless such an order lowers it. All this is at 0 K, for perfectly ordered crystals, without zero-point energy, spin–orbit coupling or a Hubbard U. VASP gives the energies, forces and stresses, and our own optimiser moves the atoms and the cell, with the stress corrected for the finite cutoff."}, "values": {"volume_Å3_per_atom": 24.63, "density_g_per_cm3": 3.42, "formation_energy_eV_per_atom": -1.222, "band_gap_eV": 2.91, "least_direct_gap_eV": 2.93, "magnetic_order": "none"}, "structure": {"origin_choice": 2, "cell": {"a": 12.424, "b": 20.861, "c": 21.29}, "sites": [["Sr", "8a", 0.125, 0.125, 0.125], ["Sr", "8b", 0.125, 0.125, 0.625], ["Sr", "16g", 0.125, 0.125, 0.3732], ["Ga", "32h", 0.0867, 0.3033, 0.2499], ["Ga", "32h", 0.1231, 0.2634, 0.7505], ["S", "32h", 0.001, 0, 0.9182], ["S", "32h", 0.0011, 0.2503, 0.6685], ["S", "32h", 0.0065, 0.3457, 0.499], ["S", "32h", 0.0158, 0.0769, 0.751]], "relaxed_in": "BEEF-vdW", "starting_structure": "a calculated one from the Materials Project", "before_relaxation": {"space_group": "Fddd", "origin_choice": 2, "cell": {"a": 12.242, "b": 20.575, "c": 20.993}, "sites": [["Sr", "8a", 0.125, 0.125, 0.125], ["Sr", "8b", 0.125, 0.125, 0.625], ["Sr", "16g", 0.125, 0.125, 0.3733], ["Ga", "32h", 0.0857, 0.3034, 0.2499], ["Ga", "32h", 0.1235, 0.2628, 0.7504], ["S", "32h", 0.001, 0, 0.9179], ["S", "32h", 0.0011, 0.2503, 0.6683], ["S", "32h", 0.0061, 0.3452, 0.499], ["S", "32h", 0.0149, 0.0772, 0.751]]}}, "notes_on_the_results": {"notes": ["Relaxed SrGa₂S₄: space group Fddd, 56 atoms in the primitive cell, 24.63 Å³ per atom, 3.42 g/cm³", "Neighbours: Sr1, Sr2 and Sr3 have 8 S at 3.15 to 3.19 Å. Ga1 and Ga2 have 4 S at 2.28 to 2.34 Å [GaS₄, with angles of 96 to 124°]. S1 and S2 have 2 Ga at 2.33 Å (83 to 84° apart) and 2 Sr at 3.15 to 3.19 Å. S3 and S4 have 2 Ga at 2.28 to 2.34 Å (114° apart) and 2 Sr at 3.16 to 3.17 Å. The shortest Ga–Ga distance is 3.10 Å and Sr–Ga 3.93 Å.", "Formation energy: −1.222 eV per atom, from fcc Sr (space group Fm-3m), α-Ga (space group Cmce) and orthorhombic S₈ (space group Fddd).", "Magnetism: no moments survive from a start with parallel spins.", "Band gap (BEEF-vdW): 2.91 eV, indirect, from a point near k = (0, 0.78, 0) to Γ. At their nearest, the two edges' k-points lie 0.23 Å⁻¹ apart. The least direct gap is 2.93 eV, at a point near k = (0, 0.33, 0). Here k is in the reciprocal axes of the conventional cell."]}, "run_times": {"this_calculation": ["The learned potential PET-MAD, first guess at the structure, which DFT may not use (56 atoms): 9 s on 4 vCPUs (AMD EPYC).", "VASP, BEEF-vdW single point, 2 runs (56 atoms): 13 min (4 k-points, spin-polarised, light settings) and 13 min (16 k-points) on 32 vCPUs.", "The learned potential PET-OMat, finite-difference Hessian to precondition DFT's relaxation (56 atoms): 12 s on 4 vCPUs (AMD EPYC).", "VASP, BEEF-vdW relaxation (56 atoms, 4 k-points, 4 steps): 20 min on 32 vCPUs (AMD EPYC).", "VASP, BEEF-vdW single point with band energies (56 atoms, 2×2×2 k-mesh, bands at 71 k-points): 59 min on 32 vCPUs (AMD EPYC).", "Together these used 56 vCPU-hours."]}}